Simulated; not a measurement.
{"formula": "CaCu2As2", "space_group": "I4/mmm", "property": "orbital make-up of the electronic states", "method": {"name": "r²SCAN, with Löwdin's projections of the states", "program": "our DFT code", "known_error": "In our tests on 61 crystals, our DFT code and VASP agreed within 0.05 eV on a centre and 1 point on a share nine times in ten, but another choice of orbitals often changes a share by 10 to 60% of itself, and typically moves a centre by 0.1 eV, or by 0.3 for an early metal's d and 0.7 for a metal's p."}, "notes": ["Our DFT code projects the states on free atoms' orbitals, made orthogonal by Löwdin's method, and our own script averages over energy, so counts and shares are approximate.", "A shell's centre is the mean energy of the middle 80% of its filled states, over all its element's atoms, and its marks are the means around their 10% and 90% points. Its count includes its share of the bonds, so a formally empty shell has one too.", "Energies are from the Fermi level, and states are counted down to −12 eV, or −17 for As 4s and As 4p. A shell may have gaps between its marks, so its centre is a mean and needn't be a level. Weight in a distant band can pull a mark far out, and the centre too.", "Densities of states are of both spins, and are converged to about 5%, except beside narrow peaks and in dips. Those at the Fermi level are averaged over about 0.1 eV, so beside a steep edge they take in its tail.", "The rest of the states lies in shells that aren't named, such as most elements' outer s, or in no orbital, as between the atoms. Most metals' empty p shells aren't projected on, so their neighbours' counts and shares take in part of that weight.", "The empty d shell of Ca is projected on for the shares, and not for the counts.", "The d shell of Ca is wide enough to take in part of the neighbours' states, so its weight at the Fermi level can be too high."], "caution": "The crystal's structure or ground state is in some doubt; see the notes after the results.", "values": {"filled_shells": {"Cu 3d": {"electrons_per_atom": 9.7, "centre_eV": -3.48, "lower_mark_eV": -4.7, "upper_mark_eV": -2.1}, "As 4s": {"electrons_per_atom": 1.7, "centre_eV": -11.74, "lower_mark_eV": -13.1, "upper_mark_eV": -5.6}, "As 4p": {"electrons_per_atom": 4.2, "centre_eV": -3.99, "lower_mark_eV": -6.3, "upper_mark_eV": -1.0}}, "states_at_the_fermi_level_per_eV_per_atom": 0.34, "mean_states_per_eV_per_atom_in_ranges_from_the_fermi_level": {"−1.5 to 0 eV": 0.33, "−0.3 to 0 eV": 0.31, "0 to 0.3 eV": 0.35, "0 to 1.5 eV": 0.25}, "shares_at_the_fermi_level_percent": {"As 4p": 55, "Cu 3d": 15, "Ca 3d": 13, "As 4s": 6, "the rest": 11}, "states_at_the_fermi_level_per_eV_per_atom_of_its_element": {"Ca 3d": 0.23, "Cu 3d": 0.12, "As 4s": 0.051, "As 4p": 0.46}}, "structure": {"cell": {"a": 4.08, "c": 10.71}, "sites": [["Ca", "2a", 0, 0, 0], ["Cu", "4d", 0, 0.5, 0.25], ["As", "4e", 0, 0, 0.3761]], "relaxed_in": "r²SCAN", "starting_structure": "a calculated one from the Materials Project"}, "ground_state": {"method": "r²SCAN", "program": "our DFT code", "energy_above_hull_meV_per_atom": 28, "magnetic_order": "none"}, "notes_on_the_results": {"notes": ["Within 1.5 eV of the Fermi level the density of states, per eV and atom and averaged over about 0.1 eV, is highest (0.59) at the lower end of that range. Within 1.5 eV of the Fermi level it is lowest (0.16) at +1.30 eV.", "The remaining notes are on the crystal's structure and ground state.", "Another structure of this formula, one from Alexandria in space group P4/nmm, lies 18 meV per atom below the crystal."]}, "run_times": {"this_property": ["Our DFT code, r²SCAN single point with density of states, 2 runs (5 atoms, 9×9×9 k-mesh, 17×17×17 k-mesh for the density of states): 36 s each on 4 vCPUs (Intel Xeon).", "Of these, the runs added for the analysis of the shells (methods run: r²SCAN) used 2.4 vCPU-minutes.", "Of these, the runs added for the analysis of the Fermi level (methods run: r²SCAN) used 2.4 vCPU-minutes.", "A calculation may also rest on runs that weren't added for it."]}}